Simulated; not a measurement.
{"formula": "Ni4SnSe8", "space_group": "F-43m", "property": "orbital make-up of the electronic states", "method": {"name": "r²SCAN, with Löwdin's projections of the states", "program": "our DFT code", "known_error": "In our tests on 61 crystals, our DFT code and VASP agreed within 0.05 eV on a centre and 1 point on a share nine times in ten, but another choice of orbitals often changes a share by 10 to 60% of itself, and typically moves a centre by 0.1 eV, or by 0.3 for an early metal's d and 0.7 for a metal's p."}, "notes": ["Our DFT code projects the states on free atoms' orbitals, made orthogonal by Löwdin's method, and our own script averages over energy, so counts and shares are approximate.", "A shell's centre is the mean energy of the middle 80% of its filled states, over all its element's atoms, and its marks are the means around their 10% and 90% points. Its count includes its share of the bonds, so a formally empty shell has one too.", "Energies are from the Fermi level, and states are counted down to −12 eV, or −17 for Sn 5s, Sn 5p and Se 4p. A shell may have gaps between its marks, so its centre is a mean and needn't be a level. Weight in a distant band can pull a mark far out, and the centre too.", "Densities of states are of both spins, and are converged to about 5%, except beside narrow peaks and in dips. Those at the Fermi level are averaged over about 0.1 eV, so beside a steep edge they take in its tail.", "The rest of the states lies in shells that aren't named, such as most elements' outer s, or in no orbital, as between the atoms. Most metals' empty p shells aren't projected on, so their neighbours' counts and shares take in part of that weight.", "These states are calculated without spin–orbit coupling, which would split Se 4p and Sn 5p.", "The remaining notes are on the crystal's structure and ground state.", "Without a U, r²SCAN can turn an insulating sulfide or selenide with moments into a metal, as r²SCAN did GaV₄S₈ in our tests, though most such metals had no gap in HSE06 either.", "r²SCAN can give a metal moments that are too large, or that the real one lacks, and can choose the wrong order."], "caution": "The crystal's structure or ground state is in some doubt; see the notes after the results.", "structure": {"cell": {"a": 10.362}, "sites": [["Ni", "16e", 0.3823, 0.3823, 0.3823], ["Sn", "4a", 0, 0, 0], ["Se", "16e", 0.1422, 0.1422, 0.1422], ["Se", "16e", 0.6124, 0.6124, 0.6124]], "relaxed_in": "r²SCAN", "starting_structure": "a calculated one from the Alexandria database"}, "values": {"filled_shells": {"Ni 3d": {"electrons_per_atom": 8.6, "centre_eV": -2.69, "lower_mark_eV": -4.4, "upper_mark_eV": -1.5}, "Sn 5s": {"electrons_per_atom": 1.3, "centre_eV": -8.66, "lower_mark_eV": -14.5, "upper_mark_eV": -3.6}, "Sn 5p": {"electrons_per_atom": 2.1, "centre_eV": null, "lower_mark_eV": null, "upper_mark_eV": -1.7}, "Se 4p": {"electrons_per_atom": 4.5, "centre_eV": -3.65, "lower_mark_eV": -6.1, "upper_mark_eV": -1.1}}, "states_at_the_fermi_level_per_eV_per_atom": 0.48, "mean_states_per_eV_per_atom_in_ranges_from_the_fermi_level": {"−1.5 to 0 eV": 0.44, "−0.3 to 0 eV": 0.38, "0 to 0.3 eV": 0.61, "0 to 1.5 eV": 0.65}, "shares_at_the_fermi_level_percent": {"Se 4p": 59, "Ni 3d": 32, "Sn 5p": 2, "Sn 5s": 1, "the rest": 4}, "states_at_the_fermi_level_per_eV_per_atom_of_its_element": {"Ni 3d": 0.51, "Sn 5s": 0.088, "Sn 5p": 0.15, "Se 4p": 0.47}}, "ground_state": {"method": "r²SCAN", "program": "our DFT code", "energy_above_hull_meV_per_atom": 88, "magnetic_order": "antiferromagnetic", "kind_of_order_is_decided_in_this_method": false}, "notes_on_the_results": {"notes": ["Part of Sn 5p lies far down, among the s bands, which pull its lower mark down to −14.0 eV, and can pull its centre too, which comes out at −5.87 eV, so neither is given as a value.", "Within 1.5 eV of the Fermi level the density of states, per eV and atom and averaged over about 0.1 eV, is highest (0.89) at +1.05 eV. It stays above half of that from −0.03 to +1.38 eV. Within 1.5 eV of the Fermi level it is lowest (0.13) at −0.75 eV.", "The remaining notes are on the crystal's structure and ground state.", "The magnetic order is undecided, since the lowest states are too close to rank with confidence.", "In its magnetic order, a distortion strains the crystal by up to 1.6% and shifts atoms by up to 0.02 Å, which is averaged out in the structure that is given."]}, "run_times": {"this_property": ["Our DFT code, r²SCAN single point with density of states (26 atoms, 100 k-points, 567-point k-mesh for the density of states, spin-polarised): 3.9 min on 16 vCPUs (Intel Xeon)."]}}